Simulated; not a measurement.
{"formula": "Ge(SeO3)2", "space_group": "P2_1/c", "property": "Seebeck coefficient against doping and temperature", "of": {"carriers": "holes"}, "method": {"name": "Boltzmann equation at a constant relaxation time, on r²SCAN's bands with spin–orbit coupling", "program": "The DFT code and BoltzTraP2 26.3.1"}, "notes": ["BoltzTraP2 interpolated the bands from 204 k-points that symmetry leaves distinct, and misses further points near the edges by about 2 meV.", "Each mass is that of one parabolic band with as many holes and the same conductivity or Seebeck coefficient.", "The values without an axis are for grains of all orientations side by side. In so low a symmetry the axes are the conductivity's principal ones, which are found anew at each doping and temperature.", "While one sign of carrier conducts, the coefficient depends on how the relaxation time changes with energy, and not on its length. The second set of values has scattering in proportion to the density of states, which in doped crystals missed measurements by more, nearly always falling short, and sometimes had the wrong sign.", "Doping only moves the Fermi level in the static crystal's bands, which is crude at 10²¹ per cm³. Phonon drag and polarons are left out, and whether the crystal can be so doped or so heated isn't calculated.", "The remaining notes are on the crystal's structure and ground state.", "The gap in r²SCAN is typically 20 to 30% too narrow, by our tests."], "caution": "Some of these results are doubtful; see the notes after them.", "structure": {"cell": {"a": 5.067, "b": 6.879, "c": 8.83, "beta": 124.1}, "sites": [["Ge", "2a", 0, 0, 0], ["Se", "4e", 0.3106, 0.1727, 0.7964], ["O", "4e", 0.1951, 0.0891, 0.242], ["O", "4e", 0.2882, 0.7128, 0.5872], ["O", "4e", 0.2839, 0.1604, 0.9828]], "relaxed_in": "r²SCAN", "starting_structure": "a calculated one from the Materials Project"}, "values": {"net_doping_per_cm3": [1e+18, 1e+19, 1e+20, 1e+21], "seebeck_coefficient_microvolt_per_K": {"300 K": [757, 559, 362, 175], "600 K": [833, 635, 436, 240], "900 K": [870, 672, 473, 276]}, "seebeck_coefficient_with_scattering_by_density_of_states_microvolt_per_K": {"300 K": [688, 489, 292, 109], "600 K": [792, 594, 396, 205], "900 K": [848, 650, 452, 257]}, "seebeck_coefficient_by_axis_microvolt_per_K": {"best conducting": {"300 K": [758, 560, 363, 174], "600 K": [829, 630, 432, 235], "900 K": [858, 659, 461, 262]}, "second": {"300 K": [741, 542, 346, 162], "600 K": [824, 625, 427, 232], "900 K": [866, 668, 470, 274]}, "third": {"300 K": [786, 588, 391, 200], "600 K": [860, 662, 464, 267], "900 K": [906, 708, 509, 312]}}, "conductivity_over_relaxation_time_1e18_per_ohm_m_s": {"300 K": [0.0049, 0.049, 0.49, 4.2], "600 K": [0.0029, 0.029, 0.29, 2.7], "900 K": [0.0022, 0.022, 0.22, 2.1]}, "conductivity_over_relaxation_time_by_axis_1e18_per_ohm_m_s": {"best conducting": {"300 K": [0.0082, 0.082, 0.81, 7.0], "600 K": [0.0048, 0.048, 0.47, 4.4], "900 K": [0.0034, 0.034, 0.34, 3.3]}, "second": {"300 K": [0.0045, 0.045, 0.44, 3.6], "600 K": [0.0024, 0.024, 0.24, 2.2], "900 K": [0.0017, 0.017, 0.17, 1.7]}, "third": {"300 K": [0.0021, 0.021, 0.21, 2.0], "600 K": [0.0015, 0.015, 0.15, 1.5], "900 K": [0.0013, 0.013, 0.13, 1.3]}}, "fermi_level_below_the_valence_band_top_eV": {"300 K": [-0.17, -0.11, -0.05, 0.02], "600 K": [-0.4, -0.29, -0.17, -0.04], "900 K": [-0.65, -0.47, -0.3, -0.11]}, "conductivity_mass_in_electron_masses": {"300 K": [5.7, 5.7, 5.8, 6.7], "600 K": [9.7, 9.7, 9.8, 10], "900 K": [13, 13, 13, 14]}, "seebeck_mass_in_electron_masses": {"300 K": [7.7, 7.7, 7.7, 7.7], "600 K": [6.9, 6.9, 6.9, 6.7], "900 K": [6.1, 6.1, 6.1, 6.0]}, "highest_power_factor_over_relaxation_time_1e10_W_per_m_K2_s": {"300 K": 13, "600 K": 16, "900 K": 16}, "doping_at_that_power_factor_per_cm3": {"300 K": 1e+21, "600 K": 1e+21, "900 K": 1e+21}, "seebeck_coefficient_at_that_power_factor_microvolt_per_K": {"300 K": 178, "600 K": 240, "900 K": 276}, "gap_of_these_bands_eV": 4.73}, "ground_state": {"method": "r²SCAN", "program": "dft", "energy_above_hull_meV_per_atom": 0, "magnetic_order": "none"}, "notes_on_the_results": {"notes": ["The holes are so heavy that they may hop rather than move in bands, which the calculation assumes.", "The bands have a gap of 4.73 eV, against a gap of 4.74 eV without spin–orbit coupling.", "Within 0.3 eV of their top, the valence bands have maxima at a point near k = (0.04, 0.27, −0.04) (2 valleys), at the zone-boundary point k = (0, 0, 0.5) (one valley, 0.06 eV lower), at the zone-boundary point k = (0.5, 0.5, 0) (one valley, 0.07 eV lower), at a point near k = (0.15, 0.12, 0.2) (2 valleys, 0.18 eV lower) and further off at other points. Here k is in the reciprocal axes of the conventional cell. Valleys with a barrier of under 15 meV between them count as one.", "The highest power factor is sought among the dopings of 10¹⁷ to 10²¹ per cm³ that give the coefficient the carriers' own sign, and leave the Fermi level within 0.5 eV of the gap. At 600 and 900 K it is still rising at one of those limits."], "on_the_method": {"known_error": "In our only tests with gaps over 1 eV in r²SCAN, on three oxides and TiCoSb, whose gaps reach 2.2 eV, it fell short of all 14 measured coefficients, typically by a third."}}, "run_times": {"this_property": ["r²SCAN+SOC single point with band energies, 3 runs (18 atoms, 40 k-points): from 21 s (bands at 52 k-points) to 62 s (bands at 134 k-points) on 16 vCPUs (AMD EPYC), summing to 1.8 min.", "BoltzTraP2, band interpolation and Boltzmann transport (18 atoms, 17 bands, 204 irreducible k-points): 6 s on 4 vCPUs (AMD EPYC).", "BoltzTraP2, band interpolation and search for valleys (18 atoms, 17 bands, 204 irreducible k-points): 3 s on 4 vCPUs (AMD EPYC).", "Together these used 30 vCPU-minutes."]}}